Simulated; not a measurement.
{"formula": "GdCu(SeO3)2Cl", "space_group": "P-1", "property": "band gap", "method": {"name": "HSE06, without phonons or spin–orbit coupling", "program": "dft", "known_error": "In our tests on 44 magnetic insulators of 3d metals, HSE06 missed the measured gap, mostly an edge of absorption, by 0.7 eV on average, and was usually too wide."}, "notes": ["The least direct gap is taken within one spin.", "Excitations within a partly filled d shell can absorb light far below this gap.", "HSE06 with spin–orbit coupling isn't set up here for magnets.", "Coordinates of k are in the reciprocal axes of the conventional cell.", "The remaining notes are on the crystal's structure and ground state.", "r²SCAN binds monovalent Cu in oxides too weakly against divalent Cu and the metal, by about 0.1 eV for each Cu atom in our test against measurement. So it makes Cu₂O unstable against CuO and Cu, though the real one is stable. r²SCAN binds monovalent Cu in halides too weakly against divalent Cu and the metal, by 0.3 to 0.5 eV for each Cu atom in our tests against measurement. So it makes the real CuCl, CuBr and CuI unstable, and halides with less Cu too stable.", "r²SCAN can choose the wrong magnetic order, or give one to a crystal that really has none."], "caution": "The crystal's structure or ground state is in some doubt; see the notes after the results.", "structure": {"cell": {"a": 7.024, "b": 9.22, "c": 12.02, "alpha": 70.35, "beta": 72.91, "gamma": 70.5}, "sites": [["Gd", "2i", 0.2337, 0.1125, 0.4295], ["Gd", "2i", 0.2482, 0.4152, 0.086], ["Cu", "2i", 0.0764, 0.6477, 0.3473], ["Cu", "2i", 0.4205, 0.8768, 0.1608], ["Se", "2i", 0.0337, 0.9072, 0.7481], ["Se", "2i", 0.0834, 0.2367, 0.9025], ["Se", "2i", 0.442, 0.2349, 0.5926], ["Se", "2i", 0.469, 0.5684, 0.7474], ["Cl", "2i", 0.1061, 0.6222, 0.539], ["Cl", "2i", 0.4362, 0.8538, 0.9696], ["O", "2i", 0.0169, 0.3533, 0.0003], ["O", "2i", 0.0093, -0.0002, 0.6021], ["O", "2i", 0.0687, 0.6205, 0.1939], ["O", "2i", 0.1094, 0.2197, 0.2353], ["O", "2i", 0.1285, 0.9621, 0.1734], ["O", "2i", 0.1998, 0.2073, 0.619], ["O", "2i", 0.3143, 0.2719, 0.8256], ["O", "2i", 0.3634, 0.32, 0.2771], ["O", "2i", 0.3718, 0.5871, 0.3068], ["O", "2i", 0.4368, 0.9271, 0.306], ["O", "2i", 0.4576, 0.8562, 0.5227], ["O", "2i", 0.4566, 0.5073, 0.9003]], "relaxed_in": "r²SCAN", "starting_structure": "a measured one from the Crystallography Open Database"}, "values": {"band_gap_eV": 3.65, "gap_type": "indirect, but nearly direct", "valence_top_at": "zone-boundary point k = (0, 0.5, 0)", "conduction_bottom_at": "Γ", "least_direct_gap_eV": 3.66, "least_direct_gap_at": "zone-boundary point k = (0, 0.5, 0)", "band_gap_with_spin_orbit_eV": null}, "ground_state": {"method": "r²SCAN", "program": "dft", "energy_above_hull_meV_per_atom": 2, "band_gap_eV": 1.61, "magnetic_order": "ferrimagnetic", "kind_of_order_is_decided_in_this_method": false}, "notes_on_the_results": {"notes": ["Both edges belong to the spin of the positive moments.", "The remaining notes are on the crystal's structure and ground state.", "The magnetic order is undecided, since the lowest states are too close to rank with confidence. Its opposed Gd and Cu moments are equal, as in an antiferromagnet, and it counts as ferrimagnetic only because no symmetry relates their sites."]}, "run_times": {"this_property": ["HSE06 single point with band energies (44 atoms, 12 k-points, bands at 8 k-points, spin-polarised): 1.7 min on 32 vCPUs (AMD EPYC)."]}}